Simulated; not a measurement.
{"series": "Wet etching by water, with 4 further water molecules: Si–CH₃, with OH or F on the centre", "what_changes": "the number of F groups on the centre", "about": "These values are gathered from the members' own records, and the series may have further members that aren't given here. A pair of members is compared in the methods that have both. The methods disagree on it if two put it in opposite orders, each by more than any stated margin, and it's otherwise too close to tell if one is within that margin. Signs are counted likewise. A percentage is null where the mean size is within the margin. Agreement between methods doesn't show that they're right.", "quantities": [{"quantity": "the free-energy barrier at 25 °C, in kJ/mol, as the largest rise from the separate reactants, their complex or an intermediate", "methods_and_checks": ["Each cluster is a free molecule, whose name gives the bond that breaks after a dash, or as atoms 1 and 2 of its SMILES, and one step's rate isn't a film's etch rate. The functionals' values are def2-TZVPD single points by PySCF 2.15.1, in SMD water unless another continuum is named, on B3LYP-D4's structures, which a learned potential proposed, and with B3LYP-D4's vibrations. Any CCSD(T) is Psi4 1.11's DLPNO, with MP2's correction to the basis limit and ωB97M-V's solvation. The separate reactants are the cluster alone, and the etchant with its waters, each at 1 mol/L but for water, which is pure. Every method's barrier is along the path whose top is the lowest found by ωB97M-V, though it may start from a minimum beside that path, and every method's highest free energy is on that same path, which needn't be the lowest by the other methods. These calculations missed their check against measurements. ωB97M-V's barriers are 13 kJ/mol (17%) off on average for molecules in water, and order 49 of 53 clearly different pairs rightly, but its differences are about as far off as the measured ones are large. Against films' etch rates it's 27 kJ/mol (30%) off for Si, Ge and their compounds, and 44 (54%) too low for metals' oxides. It orders only 24 of 35 clear pairs of films rightly, and wrongly makes nitride faster than silica in dilute HF, and Ge slower than Si in H₂O₂."], "members": [{"member": "Si(OH)₃–CH₃", "note": "Direct.", "ωB97M-V": 207.3, "PBE0-D3(BJ)": 196.3, "r²SCAN-D4": 183.6, "LC-ωPBE-D3(BJ)": 212.0, "CCSD(T)": 219.0, "ωB97M-V in C-PCM": 213.4}, {"member": "SiF₃–CH₃", "note": "Associative.", "ωB97M-V": 152.1, "PBE0-D3(BJ)": 148.2, "r²SCAN-D4": 131.9, "LC-ωPBE-D3(BJ)": 150.8, "CCSD(T)": 165.2, "ωB97M-V in C-PCM": 159.7}], "agreement": {"margin": 4.0, "all methods": {"on_each_member's_sign": {"agree": 2, "disagree": 0}, "on_each_pair's_order": {"agree": 1, "disagree": 0}}, "PBE0-D3(BJ) against ωB97M-V": {"on_each_member's_sign": {"agree": 2, "disagree": 0}, "on_each_pair's_order": {"agree": 1, "disagree": 0}, "mean_difference": -7.45, "mean_absolute_difference_as_percent_of_the_mean_size": 4.1, "mean_absolute_difference_in_changes_between_members_as_percent_of_their_mean_size": 12.9}, "r²SCAN-D4 against ωB97M-V": {"on_each_member's_sign": {"agree": 2, "disagree": 0}, "on_each_pair's_order": {"agree": 1, "disagree": 0}, "mean_difference": -22.0, "mean_absolute_difference_as_percent_of_the_mean_size": 12.2, "mean_absolute_difference_in_changes_between_members_as_percent_of_their_mean_size": 6.3}, "LC-ωPBE-D3(BJ) against ωB97M-V": {"on_each_member's_sign": {"agree": 2, "disagree": 0}, "on_each_pair's_order": {"agree": 1, "disagree": 0}, "mean_difference": 1.7, "mean_absolute_difference_as_percent_of_the_mean_size": 1.7, "mean_absolute_difference_in_changes_between_members_as_percent_of_their_mean_size": 10.9}, "CCSD(T) against ωB97M-V": {"on_each_member's_sign": {"agree": 2, "disagree": 0}, "on_each_pair's_order": {"agree": 1, "disagree": 0}, "mean_difference": 12.4, "mean_absolute_difference_as_percent_of_the_mean_size": 6.9, "mean_absolute_difference_in_changes_between_members_as_percent_of_their_mean_size": 2.5}, "ωB97M-V in C-PCM against ωB97M-V": {"on_each_member's_sign": {"agree": 2, "disagree": 0}, "on_each_pair's_order": {"agree": 1, "disagree": 0}, "mean_difference": 6.85, "mean_absolute_difference_as_percent_of_the_mean_size": 3.8, "mean_absolute_difference_in_changes_between_members_as_percent_of_their_mean_size": 2.7}}}, {"quantity": "the path's highest free energy above the separate reactants at 25 °C, in kJ/mol", "methods_and_checks": ["Each cluster is a free molecule, whose name gives the bond that breaks after a dash, or as atoms 1 and 2 of its SMILES, and one step's rate isn't a film's etch rate. The functionals' values are def2-TZVPD single points by PySCF 2.15.1, in SMD water unless another continuum is named, on B3LYP-D4's structures, which a learned potential proposed, and with B3LYP-D4's vibrations. Any CCSD(T) is Psi4 1.11's DLPNO, with MP2's correction to the basis limit and ωB97M-V's solvation. The separate reactants are the cluster alone, and the etchant with its waters, each at 1 mol/L but for water, which is pure. Every method's barrier is along the path whose top is the lowest found by ωB97M-V, though it may start from a minimum beside that path, and every method's highest free energy is on that same path, which needn't be the lowest by the other methods. These calculations missed their check against measurements. ωB97M-V's barriers are 13 kJ/mol (17%) off on average for molecules in water, and order 49 of 53 clearly different pairs rightly, but its differences are about as far off as the measured ones are large. Against films' etch rates it's 27 kJ/mol (30%) off for Si, Ge and their compounds, and 44 (54%) too low for metals' oxides. It orders only 24 of 35 clear pairs of films rightly, and wrongly makes nitride faster than silica in dilute HF, and Ge slower than Si in H₂O₂."], "members": [{"member": "Si(OH)₃–CH₃", "ωB97M-V": 207.3, "PBE0-D3(BJ)": 196.3, "r²SCAN-D4": 183.6, "LC-ωPBE-D3(BJ)": 212.0, "CCSD(T)": 219.0, "ωB97M-V in C-PCM": 213.4}, {"member": "SiF₃–CH₃", "ωB97M-V": 152.1, "PBE0-D3(BJ)": 148.2, "r²SCAN-D4": 131.9, "LC-ωPBE-D3(BJ)": 150.8, "CCSD(T)": 165.2, "ωB97M-V in C-PCM": 159.7}], "agreement": {"margin": 4.0, "all methods": {"on_each_member's_sign": {"agree": 2, "disagree": 0}, "on_each_pair's_order": {"agree": 1, "disagree": 0}}, "PBE0-D3(BJ) against ωB97M-V": {"on_each_member's_sign": {"agree": 2, "disagree": 0}, "on_each_pair's_order": {"agree": 1, "disagree": 0}, "mean_difference": -7.45, "mean_absolute_difference_as_percent_of_the_mean_size": 4.1, "mean_absolute_difference_in_changes_between_members_as_percent_of_their_mean_size": 12.9}, "r²SCAN-D4 against ωB97M-V": {"on_each_member's_sign": {"agree": 2, "disagree": 0}, "on_each_pair's_order": {"agree": 1, "disagree": 0}, "mean_difference": -22.0, "mean_absolute_difference_as_percent_of_the_mean_size": 12.2, "mean_absolute_difference_in_changes_between_members_as_percent_of_their_mean_size": 6.3}, "LC-ωPBE-D3(BJ) against ωB97M-V": {"on_each_member's_sign": {"agree": 2, "disagree": 0}, "on_each_pair's_order": {"agree": 1, "disagree": 0}, "mean_difference": 1.7, "mean_absolute_difference_as_percent_of_the_mean_size": 1.7, "mean_absolute_difference_in_changes_between_members_as_percent_of_their_mean_size": 10.9}, "CCSD(T) against ωB97M-V": {"on_each_member's_sign": {"agree": 2, "disagree": 0}, "on_each_pair's_order": {"agree": 1, "disagree": 0}, "mean_difference": 12.4, "mean_absolute_difference_as_percent_of_the_mean_size": 6.9, "mean_absolute_difference_in_changes_between_members_as_percent_of_their_mean_size": 2.5}, "ωB97M-V in C-PCM against ωB97M-V": {"on_each_member's_sign": {"agree": 2, "disagree": 0}, "on_each_pair's_order": {"agree": 1, "disagree": 0}, "mean_difference": 6.85, "mean_absolute_difference_as_percent_of_the_mean_size": 3.8, "mean_absolute_difference_in_changes_between_members_as_percent_of_their_mean_size": 2.7}}}, {"quantity": "the free energy of the whole reaction with the neutral reagent, between separate molecules with no explicit water at 25 °C, in kJ/mol", "methods_and_checks": ["Each cluster is a free molecule, whose name gives the bond that breaks after a dash, or as atoms 1 and 2 of its SMILES, and one step's rate isn't a film's etch rate. The functionals' values are def2-TZVPD single points by PySCF 2.15.1, in SMD water unless another continuum is named, on B3LYP-D4's structures, which a learned potential proposed, and with B3LYP-D4's vibrations. Any CCSD(T) is Psi4 1.11's DLPNO, with MP2's correction to the basis limit and ωB97M-V's solvation. The separate reactants are the cluster alone, and the etchant with its waters, each at 1 mol/L but for water, which is pure.", "Against eight measured equilibria, ωB97M-V's net reactions are 28 kJ/mol (109%) too favourable for the four in which HF replaces a borate's OH, and 6 (47%) off on average for the rest."], "members": [{"member": "Si(OH)₃–CH₃", "ωB97M-V": -99.2, "PBE0-D3(BJ)": -93.7, "r²SCAN-D4": -103.7, "LC-ωPBE-D3(BJ)": -94.5, "CCSD(T)": -100.1, "ωB97M-V in C-PCM": -107.6}, {"member": "SiF₃–CH₃", "ωB97M-V": -81.3, "PBE0-D3(BJ)": -76.2, "r²SCAN-D4": -86.6, "LC-ωPBE-D3(BJ)": -76.2, "CCSD(T)": -84.9, "ωB97M-V in C-PCM": -90.8}], "agreement": {"margin": 4.0, "all methods": {"on_each_member's_sign": {"agree": 2, "disagree": 0}, "on_each_pair's_order": {"agree": 1, "disagree": 0}}, "PBE0-D3(BJ) against ωB97M-V": {"on_each_member's_sign": {"agree": 2, "disagree": 0}, "on_each_pair's_order": {"agree": 1, "disagree": 0}, "mean_difference": 5.3, "mean_absolute_difference_as_percent_of_the_mean_size": 5.9, "mean_absolute_difference_in_changes_between_members_as_percent_of_their_mean_size": 2.2}, "r²SCAN-D4 against ωB97M-V": {"on_each_member's_sign": {"agree": 2, "disagree": 0}, "on_each_pair's_order": {"agree": 1, "disagree": 0}, "mean_difference": -4.9, "mean_absolute_difference_as_percent_of_the_mean_size": 5.4, "mean_absolute_difference_in_changes_between_members_as_percent_of_their_mean_size": 4.5}, "LC-ωPBE-D3(BJ) against ωB97M-V": {"on_each_member's_sign": {"agree": 2, "disagree": 0}, "on_each_pair's_order": {"agree": 1, "disagree": 0}, "mean_difference": 4.9, "mean_absolute_difference_as_percent_of_the_mean_size": 5.4, "mean_absolute_difference_in_changes_between_members_as_percent_of_their_mean_size": 2.2}, "CCSD(T) against ωB97M-V": {"on_each_member's_sign": {"agree": 2, "disagree": 0}, "on_each_pair's_order": {"agree": 1, "disagree": 0}, "mean_difference": -2.25, "mean_absolute_difference_as_percent_of_the_mean_size": 2.5, "mean_absolute_difference_in_changes_between_members_as_percent_of_their_mean_size": 15.1}, "ωB97M-V in C-PCM against ωB97M-V": {"on_each_member's_sign": {"agree": 2, "disagree": 0}, "on_each_pair's_order": {"agree": 1, "disagree": 0}, "mean_difference": -8.95, "mean_absolute_difference_as_percent_of_the_mean_size": 9.9, "mean_absolute_difference_in_changes_between_members_as_percent_of_their_mean_size": 6.1}}}]}